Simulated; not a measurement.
{"material": "amorphous SiO₂/largely crystalline HfO₂ with an oxide layer of 50% Mg and 50% Sr, at 10.9×10¹⁴ cations/cm²", "family": "thinner and thicker dipole layers between amorphous silica and largely crystalline hafnia", "design": {"dopant": "Mg", "codopant": "Sr", "share": 50, "cations": 12}, "added_cations_1e14_per_cm2": {"Mg": 5.44, "Sr": 5.44}, "method": "Learned potentials made this structure. NEP89 quenched the two films, and PET-MAD relaxed them, and then, with every mass set to 25 u, melted the middle of the stack at 5000 K, held it at 3200 K for 4.5 ps, cooled it to 1400 K in 9 ps and then to 100 K, and relaxed it. r²SCAN at 500 eV (PAW, Γ point, dipole correction) then relaxed it for up to 12 steps, towards 0.12 eV/Å. Atoms tagged 0 stayed where the potentials put them, and those tagged 2 moved as one body. The undoped stacks' and crystalline oxides' values were calculated beforehand in the DFT code, with the same PAW files. A threshold shift is the vacuum step of a blank, which is the same stack with a layer of HfO₂, less this stack's. The blank's layer has as many cations as this one. What HSE06 adds to the blank is taken from a blank with eight. No cell was tested for whether bonds still join the silica to the hafnia.", "check_against_measurements": "At this dose the method failed its check. With La, Al and Y, mean shifts from the blank were 0.37 V off, where predicting no shift gives 0.29, though the three came out in the measured order. From the stack with no layer, which wasn't the check's zero, they were 0.20 V off. The measured values were interpolated or scaled from other doses, and the other elements and quantities are unchecked at this one. Measured with Mg alone, in other stacks: −0.2 V (Ritzenthaler et al., ICICDT 2015) and −0.5 V (Sato et al., VLSI Symposium 2008), both at unknown doses. Measured with Sr alone, in other stacks: the most negative of five caps of unknown dose (Kirsch et al., Applied Physics Letters, 2008), whose shifts were 0.25 to 0.6 V in size (Sivasubramani et al., VLSI Symposium 2007).", "limits": "There is no silicon channel, gate metal or fixed charge, and the layer was put at the interface by hand. The potentials have no explicit long-range electrostatics. PET-MAD's energies favour large dipoles more than r²SCAN's do, so it probably exaggerates differences between layers. The slab's free faces can set its gap. The melt's height is fixed by an assumed volume for each oxide, which the added thickness mostly repeats.", "note": "This is one small glass. Its step scatters from glass to glass by 0.6 to 1.2 V, depending on the layer, so only the mean of many is a prediction. A state's shares are as the DFT code divides it among the atoms, and another division would give other shares.", "zero_of_the_shifts": "The blank only adds HfO₂ to HfO₂, which should shift nothing, yet its vacuum step lies 0.41 ± 0.05 V from that of the stack with no layer, for an unknown cause. So the zero of these shifts is unsure by about that much, and those from the blank were mostly more negative than the measured ones.", "threshold_shift_of_all_cells_V": {"mean": -1.234, "standard_error": 0.091, "cells": 128, "mean_from_the_stack_with_no_layer": -0.824}, "r2SCAN": {"vacuum_step_hafnia_less_silica_eV": 0.997, "slab_gap_eV": 2.552, "highest_filled_state_shares": {"O": 0.91, "Si": 0.0, "Hf": 0.01, "Sr": 0.08, "Mg": 0.01}, "lowest_empty_state_shares": {"O": 0.64, "Si": 0.34, "Hf": 0.0, "Sr": 0.01, "Mg": 0.01}, "threshold_shift_V": -2.857, "largest_force_left_eV_per_angstrom": 0.114, "dopants": {"Mg": {"effective_coordination_number": 4.11, "oxygen_bond_angstrom": 2.007, "share_of_its_oxygens_on_Si": 0.35, "share_of_its_oxygens_on_Hf": 0.5}, "Sr": {"effective_coordination_number": 4.9, "oxygen_bond_angstrom": 2.491, "share_of_its_oxygens_on_Si": 0.48, "share_of_its_oxygens_on_Hf": 0.43}}, "Si_O_Si_bridges": 43, "oxygens_on_one_Si": 9, "O_O_bonds": 0}, "structure_from_the_learned_potentials": {"cell_angstrom": [10.5, 10.5, 30.0], "elements": "O Si O O O O Si O O O Si O O Si O O Si Si Si O O Si O O O Si Si O Si O O O Si O O Si Si O O Si O Si O Si O O O O Si Si O O Si O O Si O O Si O O O O O O O Si O O O Si O O O Hf O O O O O Hf O O Hf O O Hf O O O Hf O O O Hf O O O Hf O Hf O O O O O O O O O O O Hf O O Hf Hf Hf O O Hf O O Hf Hf Hf Hf Hf Hf Hf O O O Hf Hf Hf O O O O O O Hf O Sr Mg O Mg Mg Mg Sr Sr Mg O Mg O O O Sr O O O O Sr O O O Sr", "tags": "010010001011001101110100101100110100100110001000000100100001011101101111112212221112112212212112212111222112122222112122222121222111111121111212111111111111111111111111", "positions_angstrom": [[7.891, 5.193, 6.565], [9.27, 1.782, 10.596], [6.822, 0.282, 8.294], [1.609, 0.13, 8.245], [1.883, 1.523, 10.539], [0.536, 1.276, 6.123], [8.693, 3.921, 7.229], [8.406, 7.182, 8.266], [9.789, 10.168, 16.939], [0.491, 7.145, 8.158], [8.937, 4.634, 10.348], [7.752, 1.902, 10.096], [2.058, 3.404, 5.615], [9.74, 7.282, 9.205], [9.756, 6.047, 10.327], [7.292, 9.122, 10.077], [4.563, 2.6, 8.503], [9.678, 9.303, 15.541], [3.702, 4.559, 12.981], [7.504, 4.901, 11.082], [5.439, 8.671, 7.998], [8.64, 9.378, 10.968], [3.94, 5.146, 5.476], [1.858, 6.798, 5.885], [3.086, 6.017, 13.065], [4.308, 0.776, 6.175], [5.978, 5.506, 11.167], [8.624, 10.316, 14.547], [6.03, 9.64, 9.148], [7.02, 7.79, 6.092], [4.205, 9.341, 12.775], [4.234, 1.374, 12.07], [7.302, 1.797, 8.561], [9.793, 8.623, 10.104], [4.41, 7.724, 5.73], [0.564, 7.515, 6.562], [7.476, 9.632, 13.575], [9.622, 7.086, 5.934], [4.414, 2.258, 5.426], [3.16, 2.278, 11.235], [6.521, 0.182, 12.64], [1.221, 1.483, 9.047], [6.127, 2.892, 8.601], [3.434, 6.524, 6.212], [5.059, 4.403, 11.948], [3.928, 3.719, 7.549], [5.436, 10.142, 5.817], [4.317, 1.161, 7.766], [8.194, 6.815, 6.686], [3.628, 3.622, 5.96], [8.135, 2.38, 7.277], [4.222, 4.023, 14.405], [0.884, 2.815, 6.544], [3.536, 6.479, 7.822], [10.131, 1.487, 9.276], [1.424, 10.497, 6.623], [8.848, 4.271, 8.79], [2.868, 0.084, 5.887], [5.616, 8.594, 6.381], [9.586, 3.315, 11.144], [0.703, 9.109, 6.304], [3.513, 7.503, 10.348], [2.698, 3.463, 12.225], [5.022, 10.169, 10.294], [10.112, 3.799, 6.456], [3.934, 2.822, 9.938], [4.175, 6.674, 9.246], [1.507, 2.741, 8.06], [5.414, 5.728, 9.602], [8.35, 8.752, 12.436], [4.991, 10.414, 11.944], [0.667, 9.015, 15.052], [4.706, 8.788, 18.79], [6.554, 8.612, 20.624], [10.071, 0.626, 23.045], [8.324, 10.01, 22.758], [10.011, 0.891, 20.915], [6.572, 9.688, 24.569], [8.322, 7.287, 22.566], [8.319, 2.037, 22.558], [10.308, 4.99, 18.846], [6.576, 9.836, 17.142], [7.348, 3.694, 17.769], [4.82, 8.541, 24.147], [10.148, 6.136, 20.814], [6.538, 0.862, 20.921], [1.32, 8.543, 24.15], [1.32, 4.764, 22.76], [4.846, 0.907, 18.947], [4.82, 10.011, 22.755], [8.32, 3.288, 24.144], [4.768, 3.603, 18.896], [8.321, 4.762, 22.758], [1.45, 6.232, 18.806], [8.335, 7.395, 20.401], [3.072, 1.996, 24.514], [3.075, 7.247, 24.523], [8.336, 5.912, 18.938], [6.571, 5.876, 23.049], [3.074, 0.911, 20.854], [10.034, 10.069, 19.053], [1.209, 0.888, 19.027], [4.818, 4.763, 22.759], [6.567, 7.248, 24.517], [6.57, 1.996, 24.512], [3.025, 6.14, 20.9], [1.476, 3.663, 18.751], [4.817, 7.288, 22.563], [3.007, 8.692, 20.642], [4.818, 2.037, 22.558], [10.067, 1.994, 24.517], [1.32, 10.012, 22.757], [3.07, 0.626, 23.043], [1.317, 7.29, 22.568], [10.077, 8.668, 20.556], [8.296, 2.117, 20.488], [8.322, 8.54, 24.149], [3.113, 4.864, 19.181], [3.069, 9.689, 24.57], [1.317, 2.039, 22.56], [4.819, 3.288, 24.144], [10.072, 9.687, 24.573], [10.068, 7.245, 24.526], [1.319, 7.556, 20.385], [10.07, 5.878, 23.052], [1.267, 2.32, 20.378], [1.319, 3.29, 24.146], [6.572, 0.625, 23.042], [3.069, 5.878, 23.051], [6.479, 10.014, 19.121], [8.285, 8.684, 18.782], [3.047, 3.407, 20.69], [6.686, 3.392, 20.556], [6.5, 4.834, 19.16], [4.776, 7.581, 20.516], [4.809, 2.254, 20.459], [6.57, 4.436, 24.572], [6.622, 6.111, 20.929], [6.557, 8.626, 14.361], [9.854, 3.361, 20.086], [4.834, 6.163, 19.097], [10.07, 4.435, 24.574], [3.04, 10.191, 19.107], [3.068, 4.436, 24.574], [3.867, 2.385, 16.851], [4.505, 7.1, 17.396], [3.003, 0.142, 17.12], [7.468, 8.111, 16.969], [1.802, 9.217, 16.611], [8.092, 5.098, 16.619], [1.745, 6.11, 15.801], [7.739, 6.611, 13.788], [5.375, 4.985, 15.798], [1.312, 8.906, 18.637], [4.024, 7.518, 12.272], [8.247, 0.842, 18.938], [3.631, 5.08, 17.033], [7.166, 4.574, 14.896], [6.21, 2.713, 13.603], [5.612, 1.583, 15.486], [5.917, 6.837, 12.012], [8.887, 7.885, 15.671], [6.354, 6.454, 16.806], [4.711, 9.78, 15.481], [9.225, 0.372, 11.398], [10.044, 5.062, 16.904], [3.207, 7.896, 16.229], [7.725, 1.468, 16.604]]}, "structure_after_r2SCAN": {"cell_angstrom": [10.5, 10.5, 30.0], "elements": "O Si O O O O Si O O O Si O O Si O O Si Si Si O O Si O O O Si Si O Si O O O Si O O Si Si O O Si O Si O Si O O O O Si Si O O Si O O Si O O Si O O O O O O O Si O O O Si O O O Hf O O O O O Hf O O Hf O O Hf O O O Hf O O O Hf O O O Hf O Hf O O O O O O O O O O O Hf O O Hf Hf Hf O O Hf O O Hf Hf Hf Hf Hf Hf Hf O O O Hf Hf Hf O O O O O O Hf O Sr Mg O Mg Mg Mg Sr Sr Mg O Mg O O O Sr O O O O Sr O O O Sr", "tags": "010010001011001101110100101100110100100110001000000100100001011101101111112212221112112212212112212111222112122222112122222121222111111121111212111111111111111111111111", "positions_angstrom": [[7.891, 5.193, 6.565], [9.271, 1.772, 10.599], [6.822, 0.282, 8.294], [1.609, 0.13, 8.245], [1.855, 1.504, 10.534], [0.536, 1.276, 6.123], [8.693, 3.921, 7.229], [8.406, 7.182, 8.266], [9.527, 9.93, 16.878], [0.491, 7.145, 8.158], [8.923, 4.628, 10.351], [7.756, 1.91, 10.089], [2.058, 3.404, 5.615], [9.74, 7.282, 9.205], [9.737, 6.044, 10.313], [7.294, 9.13, 10.056], [4.563, 2.6, 8.503], [9.489, 9.169, 15.432], [3.709, 4.424, 13.036], [7.466, 4.871, 11.029], [5.439, 8.671, 7.998], [8.628, 9.361, 10.972], [3.94, 5.146, 5.476], [1.858, 6.798, 5.885], [3.114, 5.879, 13.152], [4.308, 0.776, 6.175], [5.917, 5.405, 11.154], [8.425, 10.207, 14.491], [6.03, 9.64, 9.148], [7.02, 7.79, 6.092], [4.042, 9.259, 12.682], [4.189, 1.3, 12.021], [7.302, 1.797, 8.561], [9.788, 8.631, 10.085], [4.41, 7.724, 5.73], [0.564, 7.515, 6.562], [7.325, 9.502, 13.495], [9.622, 7.086, 5.934], [4.414, 2.258, 5.426], [3.137, 2.24, 11.229], [6.428, 0.046, 12.516], [1.221, 1.483, 9.047], [6.127, 2.892, 8.601], [3.434, 6.524, 6.212], [5.062, 4.293, 11.978], [3.928, 3.719, 7.549], [5.436, 10.142, 5.817], [4.317, 1.161, 7.766], [8.194, 6.815, 6.686], [3.628, 3.622, 5.96], [8.135, 2.38, 7.277], [4.214, 3.767, 14.395], [0.884, 2.815, 6.544], [3.536, 6.479, 7.822], [10.125, 1.488, 9.265], [1.424, 10.497, 6.623], [8.848, 4.271, 8.79], [2.868, 0.084, 5.887], [5.616, 8.594, 6.381], [9.586, 3.31, 11.134], [0.703, 9.109, 6.304], [3.301, 7.263, 10.404], [2.668, 3.407, 12.216], [4.947, 10.094, 10.244], [10.112, 3.799, 6.456], [3.901, 2.796, 9.922], [4.028, 6.484, 9.312], [1.507, 2.741, 8.06], [5.295, 5.561, 9.6], [8.299, 8.676, 12.395], [4.886, 10.316, 11.897], [0.466, 8.995, 14.892], [4.461, 8.458, 18.689], [6.302, 8.24, 20.522], [9.802, 0.246, 22.948], [8.054, 9.63, 22.661], [9.761, 0.501, 20.811], [6.302, 9.308, 24.473], [8.053, 6.906, 22.469], [8.05, 1.656, 22.462], [10.06, 4.624, 18.804], [6.348, 9.58, 17.052], [6.61, 3.578, 17.309], [4.551, 8.16, 24.05], [9.871, 5.758, 20.688], [6.272, 0.483, 20.829], [1.05, 8.162, 24.054], [1.05, 4.383, 22.664], [4.604, 0.576, 18.847], [4.551, 9.631, 22.658], [8.051, 2.907, 24.048], [4.461, 3.256, 18.881], [8.052, 4.381, 22.662], [1.192, 5.892, 18.694], [8.059, 7.009, 20.289], [2.802, 1.615, 24.417], [2.806, 6.866, 24.426], [8.032, 5.482, 18.799], [6.301, 5.495, 22.952], [2.819, 0.545, 20.742], [9.793, 9.717, 18.971], [0.959, 0.543, 18.928], [4.549, 4.383, 22.662], [6.298, 6.867, 24.421], [6.3, 1.615, 24.415], [2.778, 5.787, 20.793], [1.206, 3.32, 18.692], [4.547, 6.907, 22.466], [2.74, 8.34, 20.525], [4.549, 1.656, 22.462], [9.798, 1.614, 24.42], [1.051, 9.632, 22.661], [2.801, 0.246, 22.946], [1.048, 6.909, 22.471], [9.815, 8.287, 20.449], [8.044, 1.712, 20.432], [8.053, 8.159, 24.052], [2.838, 4.511, 19.114], [2.8, 9.308, 24.474], [1.048, 1.659, 22.464], [4.55, 2.907, 24.047], [9.803, 9.306, 24.477], [9.798, 6.864, 24.43], [1.063, 7.208, 20.284], [9.801, 5.497, 22.955], [1.008, 1.948, 20.295], [1.049, 2.91, 24.05], [6.303, 0.244, 22.946], [2.8, 5.498, 22.954], [6.222, 9.674, 19.04], [8.032, 8.315, 18.681], [2.756, 3.044, 20.633], [6.475, 2.996, 20.346], [6.17, 4.486, 19.064], [4.512, 7.233, 20.419], [4.527, 1.881, 20.386], [6.3, 4.056, 24.475], [6.345, 5.739, 20.823], [6.368, 8.491, 14.207], [9.559, 2.971, 19.958], [4.592, 5.841, 18.965], [9.8, 4.055, 24.478], [2.792, 9.852, 18.989], [2.799, 4.056, 24.477], [3.768, 2.082, 16.744], [4.288, 6.786, 17.242], [2.783, -0.14, 17.014], [7.283, 7.895, 16.84], [1.582, 8.944, 16.474], [7.897, 4.869, 16.525], [1.535, 5.72, 15.882], [7.533, 6.459, 13.787], [5.385, 4.569, 15.864], [1.05, 8.571, 18.513], [3.923, 7.399, 12.305], [7.979, 0.503, 18.841], [3.402, 4.726, 16.983], [7.151, 4.353, 14.724], [6.204, 2.517, 13.528], [5.469, 1.259, 15.288], [5.813, 6.779, 11.91], [8.724, 7.733, 15.528], [6.14, 6.316, 16.523], [4.512, 9.49, 15.412], [9.211, 0.363, 11.399], [9.798, 4.67, 16.858], [2.939, 7.592, 16.132], [7.498, 1.186, 16.533]]}, "run_times": ["melt and quench of 2 cells with the learned potential PET-MAD, 64 runs (168 atoms): 3,238 to 5,884 s each on 4 vCPUs (AMD EPYC, Intel Xeon).", "r²SCAN relaxation, 128 runs (168 atoms): 125 to 979 s each on 16 vCPUs (AMD EPYC, Intel Xeon).", "HSE06 single point, 4 runs (168 atoms): 448 to 914 s each on 16 vCPUs (AMD EPYC, Intel Xeon)."]}